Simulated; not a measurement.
{"formula": "HfTi2Ni4Sb4", "space_group": "I-42m", "property": "orbital make-up of the electronic states", "method": {"name": "r²SCAN, with Löwdin's projections of the states", "program": "our DFT code", "known_error": "In our tests on 61 crystals, our DFT code and VASP agreed within 0.05 eV on a centre and 1 point on a share nine times in ten, but another choice of orbitals often changes a share by 10 to 60% of itself, and typically moves a centre by 0.1 eV, or by 0.3 for an early metal's d and 0.7 for a metal's p."}, "notes": ["Our DFT code projects the states on free atoms' orbitals, made orthogonal by Löwdin's method, and our own script averages over energy, so counts and shares are approximate.", "A shell's centre is the mean energy of the middle 80% of its filled states, over all its element's atoms, and its marks are the means around their 10% and 90% points. Its count includes its share of the bonds, so a formally empty shell has one too.", "Energies are from the valence-band top, and states are counted down to −12 eV, or −17 for Hf 5d, Ti 3d, Sb 5s and Sb 5p. A shell may have gaps between its marks, so its centre is a mean and needn't be a level. Weight in a distant band can pull a mark far out, and the centre too.", "The shares of the highest filled and the lowest empty state are means over any states that are degenerate with them. Those within 0.3 eV can differ, since a flatter band nearby can outweigh that state.", "The rest of the states lies in shells that aren't named, such as most elements' outer s, or in no orbital, as between the atoms. Most metals' empty p shells aren't projected on, so their neighbours' counts and shares take in part of that weight.", "These states are calculated without spin–orbit coupling, which would split Hf 5d and Sb 5p."], "caution": "The crystal's structure or ground state is in some doubt; see the notes after the results.", "structure": {"cell": {"a": 5.94, "c": 11.722}, "sites": [["Hf", "2a", 0, 0, 0], ["Ti", "4d", 0, 0.5, 0.25], ["Ni", "8i", 0.2403, 0.2403, 0.1323], ["Sb", "4c", 0, 0.5, 0], ["Sb", "4e", 0, 0, 0.263]], "relaxed_in": "r²SCAN", "starting_structure": "a calculated one from the Open Quantum Materials Database"}, "values": {"filled_shells": {"Hf 5d": {"electrons_per_atom": 3.2, "centre_eV": -2.46, "lower_mark_eV": null, "upper_mark_eV": -0.3}, "Ti 3d": {"electrons_per_atom": 2.9, "centre_eV": -1.76, "lower_mark_eV": -4.6, "upper_mark_eV": -0.2}, "Ni 3d": {"electrons_per_atom": 8.9, "centre_eV": -2.04, "lower_mark_eV": -3.4, "upper_mark_eV": -0.9}, "Sb 5s": {"electrons_per_atom": 1.6, "centre_eV": -9.75, "lower_mark_eV": -10.7, "upper_mark_eV": -6.3}, "Sb 5p": {"electrons_per_atom": 3.8, "centre_eV": -3.14, "lower_mark_eV": -5.2, "upper_mark_eV": -0.6}}, "shares_within_0.3_eV_of_the_valence_band_top_percent": {"Ti 3d": 33, "Ni 3d": 24, "Sb 5p": 23, "Hf 5d": 14, "Sb 5s": 1, "the rest": 7}, "shares_within_0.3_eV_of_the_conduction_band_bottom_percent": {"Ti 3d": 46, "Ni 3d": 31, "Sb 5p": 13, "Hf 5d": 5, "Sb 5s": 1, "the rest": 4}, "shares_of_the_highest_filled_state_percent": {"Ti 3d": 57, "Hf 5d": 23, "Sb 5p": 8, "Ni 3d": 6, "the rest": 7}, "shares_of_the_lowest_empty_state_percent": {"Ti 3d": 43, "Ni 3d": 36, "Sb 5p": 14, "Hf 5d": 3, "the rest": 4}}, "ground_state": {"method": "r²SCAN", "program": "our DFT code", "energy_above_hull_meV_per_atom": 6, "magnetic_order": "none"}, "notes_on_the_results": {"notes": ["Part of Hf 5d lies far down, among the s bands, which pull its lower mark down to −6.9 eV, so that isn't given as a value.", "The remaining notes are on the crystal's structure and ground state.", "Without spin–orbit coupling, a narrow gap in r²SCAN of a compound of Sb, Te, Hg or Tl can be too wide as well as too narrow."]}, "run_times": {"this_property": ["Our DFT code, r²SCAN single point with density of states (11 atoms, 6×6×6 k-mesh, 11×11×11 k-mesh for the density of states): 44 s on 16 vCPUs (AMD EPYC)."]}}